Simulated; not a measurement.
{"material": "amorphous SiO₂/largely crystalline HfO₂ with an oxide layer of Nb, at 10.9×10¹⁴ cations/cm²", "family": "thinner and thicker dipole layers between amorphous silica and largely crystalline hafnia", "design": {"dopant": "Nb", "codopant": null, "share": 50, "cations": 12}, "added_cations_1e14_per_cm2": {"Nb": 10.88}, "method": "Learned potentials made this structure. NEP89 quenched the two films, and PET-MAD relaxed them, and then, with every mass set to 25 u, melted the middle of the stack at 5000 K, held it at 3200 K for 4.5 ps, cooled it to 1400 K in 9 ps and then to 100 K, and relaxed it. r²SCAN at 500 eV (PAW, Γ point, dipole correction) then relaxed it for up to 12 steps, towards 0.12 eV/Å. Atoms tagged 0 stayed where the potentials put them, and those tagged 2 moved as one body. The undoped stacks' and crystalline oxides' values were calculated beforehand in the DFT code, with the same PAW files. A threshold shift is the vacuum step of a blank, which is the same stack with a layer of HfO₂, less this stack's. The blank's layer has as many cations as this one. What HSE06 adds to the blank is taken from a blank with eight. No cell was tested for whether bonds still join the silica to the hafnia.", "check_against_measurements": "At this dose the method failed its check. With La, Al and Y, mean shifts from the blank were 0.37 V off, where predicting no shift gives 0.29, though the three came out in the measured order. From the stack with no layer, which wasn't the check's zero, they were 0.20 V off. The measured values were interpolated or scaled from other doses, and the other elements and quantities are unchecked at this one. No measured shift was compared for Nb.", "limits": "There is no silicon channel, gate metal or fixed charge, and the layer was put at the interface by hand. The potentials have no explicit long-range electrostatics. PET-MAD's energies favour large dipoles more than r²SCAN's do, so it probably exaggerates differences between layers. The slab's free faces can set its gap. The melt's height is fixed by an assumed volume for each oxide, which the added thickness mostly repeats.", "note": "This is one small glass. Its step scatters from glass to glass by 0.6 to 1.2 V, depending on the layer, so only the mean of many is a prediction. A state's shares are as the DFT code divides it among the atoms, and another division would give other shares.", "zero_of_the_shifts": "The blank only adds HfO₂ to HfO₂, which should shift nothing, yet its vacuum step lies 0.41 ± 0.05 V from that of the stack with no layer, for an unknown cause. So the zero of these shifts is unsure by about that much, and those from the blank were mostly more negative than the measured ones.", "threshold_shift_of_all_cells_V": {"mean": -0.447, "standard_error": 0.063, "cells": 127, "mean_from_the_stack_with_no_layer": -0.03}, "r2SCAN": {"vacuum_step_hafnia_less_silica_eV": -1.915, "slab_gap_eV": 3.278, "highest_filled_state_shares": {"Si": 0.01, "O": 0.95, "Hf": 0.01, "Nb": 0.03}, "lowest_empty_state_shares": {"Si": 0.0, "O": 0.31, "Hf": 0.04, "Nb": 0.64}, "threshold_shift_V": 0.41, "largest_force_left_eV_per_angstrom": 0.103, "dopants": {"Nb": {"effective_coordination_number": 4.56, "oxygen_bond_angstrom": 1.918, "share_of_its_oxygens_on_Si": 0.29, "share_of_its_oxygens_on_Hf": 0.33}}, "Si_O_Si_bridges": 42, "oxygens_on_one_Si": 12, "O_O_bonds": 0}, "structure_from_the_learned_potentials": {"cell_angstrom": [10.5, 10.5, 31.0], "elements": "Si O Si O O O O O O Si O O Si O O O Si O O O Si O O O Si O O O O O Si O Si Si Si Si Si Si O O O O O Si Si O O O Si O O Si O Si Si O O Si O Si O O O O Si O O O O O Si O O Hf O O O O O O O O Hf Hf O Hf O O Hf O O O O O O O O O Hf Hf Hf Hf Hf Hf Hf O Hf O O O O O Hf Hf Hf Hf O O O Hf O O O Hf O O O Hf O O O O O Hf Hf O O O O Hf O Hf O O Nb O Nb O O O Nb Nb O O O Nb O O O O O Nb O O O O Nb O Nb O O Nb O Nb Nb O O O O O O O O O O Nb", "tags": "001010011000010001111111000001010000111000110110110101100110010001101110211221221112112121212112221212111221111211212211222211222212122112121221111111111111111111111111111111111111111111", "positions_angstrom": [[4.132, 8.754, 5.734], [2.688, 8.373, 5.032], [7.63, 1.448, 16.428], [7.721, 10.191, 6.095], [2.957, 9.946, 16.896], [3.812, 10.216, 6.342], [1.936, 1.716, 5.852], [3.909, 3.374, 9.802], [1.676, 0.063, 12.155], [5.612, 3.394, 6.446], [0.353, 2.418, 7.942], [10.269, 0.332, 6.448], [8.254, 7.881, 8.269], [9.206, 3.12, 10.035], [8.756, 3.938, 7.704], [3.432, 5.638, 8.152], [9.342, 2.672, 8.535], [1.632, 2.135, 10.353], [1.002, 7.136, 12.225], [6.077, 2.055, 10.409], [4.456, 8.434, 10.772], [6.273, 4.838, 9.986], [8.314, 3.532, 12.425], [1.574, 6.166, 9.882], [0.407, 1.832, 6.404], [3.043, 1.366, 8.121], [9.001, 9.326, 8.252], [4.945, 4.82, 6.022], [0.233, 7.231, 5.353], [6.617, 0.741, 17.489], [9.237, 6.753, 5.792], [3.457, 8.046, 9.511], [8.638, 3.799, 6.077], [2.546, 6.866, 8.777], [3.883, 5.871, 6.597], [1.753, 7.31, 5.879], [1.389, 5.737, 11.458], [5.404, 1.555, 14.428], [5.468, 9.76, 10.783], [9.83, 2.774, 5.576], [2.514, 5.866, 5.702], [5.71, 3.415, 8.05], [1.408, 1.845, 18.731], [1.35, 1.61, 11.88], [7.04, 8.724, 5.876], [5.645, 4.195, 12.541], [4.906, 0.36, 15.431], [8.46, 1.379, 8.057], [5.537, 3.435, 9.639], [6.761, 2.119, 15.194], [4.424, 7.41, 6.622], [6.758, 6.3, 10.529], [5.634, 8.903, 5.072], [7.217, 4.646, 12.779], [9.656, 3.35, 11.558], [9.16, 6.843, 7.415], [8.917, 5.226, 5.364], [3.077, 1.983, 9.645], [7.813, 7.163, 9.636], [3.354, 1.25, 6.553], [6.888, 8.104, 7.397], [0.203, 4.617, 11.639], [7.098, 3.296, 5.78], [4.581, 2.198, 6.041], [8.854, 0.055, 7.207], [3.761, 1.004, 10.744], [5.558, 1.042, 12.856], [1.863, 7.658, 7.499], [5.453, 7.171, 10.854], [3.458, 8.519, 12.062], [5.292, 0.841, 11.247], [8.114, 7.74, 5.129], [9.138, 1.525, 25.914], [4.158, 3.272, 21.857], [8.029, 4.972, 22.298], [6.329, 1.522, 25.964], [9.139, 5.027, 25.912], [8.035, 8.537, 22.24], [1.399, 3.274, 24.152], [3.894, 8.523, 25.915], [6.52, 5.368, 18.583], [7.548, 8.332, 18.577], [1.478, 5.068, 20.563], [10.433, 10.272, 25.541], [5.318, 1.522, 22.188], [1.496, 8.459, 20.557], [3.889, 1.53, 25.91], [2.765, 5.04, 22.236], [7.766, 1.524, 24.441], [2.78, 8.467, 22.236], [3.93, 6.773, 23.955], [1.479, 8.395, 18.54], [9.144, 8.526, 25.914], [2.762, 1.507, 22.233], [0.347, 3.845, 16.357], [3.886, 5.027, 25.916], [6.328, 5.023, 25.965], [3.924, 3.281, 23.955], [6.746, 4.938, 20.591], [5.183, 6.774, 25.541], [6.841, 8.642, 20.545], [2.517, 5.025, 24.439], [6.738, 1.533, 20.72], [9.429, 6.741, 21.838], [4.176, 6.815, 21.836], [6.649, 3.274, 24.151], [10.436, 6.774, 25.536], [0.097, 1.607, 21.857], [5.284, 5.053, 22.018], [8.053, 1.566, 22.319], [7.977, 3.242, 20.316], [9.175, 3.273, 23.957], [9.369, 3.321, 21.809], [4.632, 6.581, 18.364], [7.766, 5.024, 24.44], [4.223, 10.262, 21.853], [9.178, 10.272, 23.957], [1.079, 5.025, 25.962], [7.355, 5.112, 14.304], [9.432, 10.272, 21.838], [1.078, 1.523, 25.968], [6.335, 8.526, 25.966], [6.652, 10.273, 24.149], [5.178, 3.274, 25.539], [10.147, 2.123, 14.659], [5.506, 6.914, 20.217], [6.654, 6.775, 24.154], [5.186, 10.272, 25.539], [1.402, 10.274, 24.152], [3.928, 10.271, 23.958], [8.079, 10.379, 20.393], [9.178, 6.776, 23.954], [9.167, 5.208, 18.144], [2.521, 8.525, 24.441], [2.515, 1.525, 24.442], [5.504, 3.194, 20.313], [0.031, 8.517, 22.039], [1.405, 6.776, 24.147], [0.364, 6.739, 20.334], [10.429, 3.273, 25.541], [8.062, 6.641, 20.363], [7.77, 8.524, 24.442], [1.085, 8.523, 25.964], [2.715, 3.217, 20.355], [1.806, 5.394, 16.522], [10.267, 1.926, 12.021], [7.771, 6.678, 17.871], [7.546, 5.963, 11.889], [2.808, 5.207, 12.106], [4.028, 4.622, 18.205], [1.412, 2.617, 14.901], [10.226, 0.113, 14.976], [2.189, 8.436, 14.623], [0.359, 10.241, 20.293], [2.804, 10.286, 20.359], [1.774, 8.548, 16.765], [2.624, 2.863, 16.562], [4.219, 1.459, 18.382], [6.581, 8.147, 14.03], [4.734, 5.873, 14.404], [4.341, 2.81, 14.381], [4.801, 10.432, 17.344], [8.477, 0.289, 15.661], [0.18, 9.49, 16.418], [3.072, 6.821, 16.978], [0.075, 4.977, 22.088], [6.601, 6.738, 14.995], [1.646, 0.806, 15.104], [1.541, 1.263, 20.53], [0.002, 3.56, 20.018], [2.009, 2.599, 13.034], [3.983, 4.516, 13.488], [5.613, 10.336, 20.315], [10.003, 3.623, 18.072], [1.751, 8.755, 12.914], [1.465, 4.674, 18.382], [5.906, 6.874, 16.83], [2.282, 4.641, 14.791], [5.327, 8.54, 22.069], [8.668, 2.421, 17.319], [10.356, 9.474, 13.581], [4.864, 8.793, 18.166], [0.651, 6.695, 16.26], [8.256, 6.93, 16.106], [2.953, 6.704, 20.156], [3.126, 2.978, 18.305]]}, "structure_after_r2SCAN": {"cell_angstrom": [10.5, 10.5, 31.0], "elements": "Si O Si O O O O O O Si O O Si O O O Si O O O Si O O O Si O O O O O Si O Si Si Si Si Si Si O O O O O Si Si O O O Si O O Si O Si Si O O Si O Si O O O O Si O O O O O Si O O Hf O O O O O O O O Hf Hf O Hf O O Hf O O O O O O O O O Hf Hf Hf Hf Hf Hf Hf O Hf O O O O O Hf Hf Hf Hf O O O Hf O O O Hf O O O Hf O O O O O Hf Hf O O O O Hf O Hf O O Nb O Nb O O O Nb Nb O O O Nb O O O O O Nb O O O O Nb O Nb O O Nb O Nb Nb O O O O O O O O O O Nb", "tags": "001010011000010001111111000001010000111000110110110101100110010001101110211221221112112121212112221212111221111211212211222211222212122112121221111111111111111111111111111111111111111111", "positions_angstrom": [[4.132, 8.754, 5.734], [2.688, 8.373, 5.032], [7.468, 1.332, 16.384], [7.721, 10.191, 6.095], [2.791, 9.855, 16.823], [3.812, 10.216, 6.342], [1.936, 1.716, 5.852], [3.895, 3.377, 9.797], [1.565, -0.017, 12.011], [5.612, 3.394, 6.446], [0.353, 2.418, 7.942], [10.269, 0.332, 6.448], [8.254, 7.881, 8.269], [9.147, 3.145, 10.018], [8.756, 3.938, 7.704], [3.432, 5.638, 8.152], [9.342, 2.672, 8.535], [1.599, 2.126, 10.299], [0.956, 7.088, 12.186], [6.05, 2.042, 10.4], [4.433, 8.416, 10.78], [6.253, 4.838, 9.978], [8.284, 3.504, 12.427], [1.556, 6.145, 9.857], [0.407, 1.832, 6.404], [3.043, 1.366, 8.121], [9.001, 9.326, 8.252], [4.945, 4.82, 6.022], [0.233, 7.231, 5.353], [6.444, 0.669, 17.471], [9.237, 6.753, 5.792], [3.449, 8.034, 9.514], [8.638, 3.799, 6.077], [2.546, 6.866, 8.777], [3.883, 5.871, 6.597], [1.753, 7.31, 5.879], [1.355, 5.695, 11.417], [5.289, 1.493, 14.398], [5.418, 9.752, 10.754], [9.83, 2.774, 5.576], [2.514, 5.866, 5.702], [5.71, 3.415, 8.05], [1.145, 1.788, 18.593], [1.273, 1.543, 11.79], [7.04, 8.724, 5.876], [5.606, 4.139, 12.515], [4.772, 0.285, 15.381], [8.46, 1.379, 8.057], [5.524, 3.432, 9.634], [6.616, 2.074, 15.19], [4.424, 7.41, 6.622], [6.739, 6.299, 10.526], [5.634, 8.903, 5.072], [7.172, 4.61, 12.761], [9.61, 3.33, 11.536], [9.16, 6.843, 7.415], [8.917, 5.226, 5.364], [3.063, 1.988, 9.634], [7.794, 7.169, 9.638], [3.354, 1.25, 6.553], [6.888, 8.104, 7.397], [0.173, 4.579, 11.624], [7.098, 3.296, 5.78], [4.581, 2.198, 6.041], [8.854, 0.055, 7.207], [3.724, 1.023, 10.762], [5.513, 0.995, 12.84], [1.863, 7.658, 7.499], [5.432, 7.156, 10.886], [3.415, 8.504, 12.056], [5.261, 0.826, 11.229], [8.114, 7.74, 5.129], [8.806, 1.438, 25.782], [3.86, 3.201, 21.737], [7.712, 4.895, 22.172], [5.997, 1.436, 25.832], [8.807, 4.941, 25.78], [7.702, 8.431, 22.084], [1.067, 3.187, 24.02], [3.562, 8.437, 25.783], [6.282, 5.281, 18.454], [7.329, 8.269, 18.501], [1.193, 4.998, 20.444], [10.101, 10.185, 25.409], [4.997, 1.45, 22.056], [1.184, 8.394, 20.427], [3.557, 1.443, 25.778], [2.452, 4.948, 22.119], [7.434, 1.438, 24.309], [2.459, 8.39, 22.105], [3.598, 6.686, 23.823], [1.236, 8.293, 18.422], [8.813, 8.439, 25.783], [2.43, 1.438, 22.1], [0.179, 3.789, 16.22], [3.554, 4.941, 25.784], [5.996, 4.936, 25.833], [3.592, 3.194, 23.823], [6.45, 4.856, 20.47], [4.851, 6.688, 25.409], [6.509, 8.586, 20.399], [2.186, 4.939, 24.307], [6.426, 1.46, 20.587], [9.129, 6.658, 21.702], [3.873, 6.729, 21.709], [6.317, 3.188, 24.02], [10.104, 6.688, 25.404], [-0.222, 1.524, 21.727], [4.978, 4.969, 21.904], [7.731, 1.483, 22.191], [7.679, 3.156, 20.2], [8.843, 3.186, 23.826], [9.063, 3.246, 21.684], [4.439, 6.516, 18.221], [7.434, 4.938, 24.309], [3.898, 10.186, 21.725], [8.846, 10.186, 23.825], [0.748, 4.938, 25.83], [7.279, 5.066, 14.29], [9.114, 10.192, 21.7], [0.747, 1.437, 25.836], [6.003, 8.439, 25.834], [6.32, 10.187, 24.017], [4.847, 3.188, 25.407], [9.99, 2.044, 14.544], [5.251, 6.796, 20.119], [6.322, 6.689, 24.022], [4.854, 10.186, 25.407], [1.07, 10.188, 24.021], [3.597, 10.184, 23.826], [7.764, 10.312, 20.267], [8.847, 6.689, 23.823], [8.967, 5.079, 18.017], [2.19, 8.439, 24.309], [2.183, 1.438, 24.31], [5.192, 3.128, 20.178], [-0.295, 8.444, 21.906], [1.073, 6.69, 24.015], [0.082, 6.661, 20.222], [10.097, 3.186, 25.409], [7.83, 6.493, 20.179], [7.439, 8.438, 24.31], [0.754, 8.436, 25.832], [2.44, 3.135, 20.231], [1.625, 5.319, 16.394], [10.197, 1.878, 11.929], [7.578, 6.602, 17.828], [7.526, 5.928, 11.881], [2.763, 5.15, 12.066], [3.802, 4.55, 18.034], [1.26, 2.524, 14.803], [10.053, 0.042, 14.866], [2.093, 8.403, 14.56], [0.044, 10.17, 20.158], [2.489, 10.233, 20.23], [1.591, 8.474, 16.651], [2.436, 2.743, 16.469], [3.993, 1.368, 18.3], [6.461, 8.101, 13.954], [4.648, 5.804, 14.375], [4.229, 2.741, 14.334], [4.623, 10.355, 17.287], [8.293, 0.191, 15.58], [0.003, 9.408, 16.304], [2.876, 6.757, 16.876], [-0.234, 4.898, 21.966], [6.503, 6.704, 14.932], [1.469, 0.71, 15.033], [1.222, 1.206, 20.4], [-0.254, 3.458, 19.918], [1.932, 2.486, 12.974], [3.93, 4.452, 13.44], [5.294, 10.269, 20.2], [9.84, 3.522, 17.944], [1.677, 8.717, 12.845], [1.25, 4.583, 18.275], [5.749, 6.846, 16.741], [2.181, 4.549, 14.712], [4.997, 8.465, 21.929], [8.528, 2.295, 17.244], [10.243, 9.423, 13.471], [4.672, 8.706, 18.129], [0.493, 6.623, 16.066], [8.123, 6.906, 16.088], [2.672, 6.6, 20.047], [2.919, 2.914, 18.205]]}, "run_times": ["melt and quench of 2 cells with the learned potential PET-MAD, 64 runs (186 atoms): 3,165 to 6,610 s each on 4 vCPUs (AMD EPYC, Intel Xeon).", "r²SCAN relaxation, 128 runs (186 atoms): 113 to 1,153 s each on 16 vCPUs (AMD EPYC, Intel Xeon).", "HSE06 single point, 4 runs (186 atoms): 591 to 1,228 s each on 16 vCPUs (AMD EPYC, Intel Xeon)."]}